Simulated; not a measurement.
{"formula": "RbTl2ScBr6", "space_group": "R-3", "property": "spin–orbit splittings at the band edges", "method": {"name": "r²SCAN with spin–orbit coupling", "program": "dft", "known_error": "In our tests on 11 semiconductors with no atom heavier than tellurium, r²SCAN's split-off energies were typically 5% under the measured ones (in Carrier and Wei, arXiv:cond-mat/0403409), while its gaps are usually too narrow, and its spin splittings have had only one test against measurement (Sakano et al., arXiv:1205.3005)."}, "notes": ["The bands, and so the gap, were made self-consistent with spin–orbit coupling, with no atom moved.", "The crystal has an inversion, which with time reversal keeps every level twofold, so no band's spins are split.", "Coordinates of k are in the reciprocal axes of the conventional cell.", "The remaining notes are on the crystal's structure and ground state.", "The gap of a halide in r²SCAN+rVV10 is typically 25 to 35% too narrow, by our tests."], "values": {"r²SCAN_gap_without_the_coupling_eV": 3.39, "r²SCAN_gap_with_the_coupling_eV": 3.3, "valence_top_at": "near k = (0, 0, 1.37)", "conduction_bottom_at": "Γ", "valence_spin_splitting_meV": 0, "valence_spin_splitting_coefficient_α_eV_Å": 0, "conduction_split_off_energy_eV": 0.097, "conduction_spin_splitting_meV": 0, "conduction_spin_splitting_coefficient_α_eV_Å": 0}, "structure": {"cell": {"a": 8.385, "c": 17.606}, "sites": [["Rb", "3a", 0, 0, 0], ["Tl", "6c", 0, 0, 0.269], ["Sc", "3b", 0, 0, 0.5], ["Br", "18f", 0.0306, 0.2711, 0.5871]], "relaxed_in": "r²SCAN+rVV10", "starting_structure": "a calculated one from the Alexandria database"}, "ground_state": {"method": "r²SCAN+rVV10", "program": "dft", "energy_above_hull_meV_per_atom": 45, "magnetic_order": "none"}, "notes_on_the_results": {"notes": ["Without the coupling, the conduction edge at Γ has three levels within 82 meV. With it, the second pair of levels there lies 81 meV higher than the first, and the third 146 meV higher. That fits one threefold level which the crystal field has split, with a split-off energy of 97 meV, though the levels' orbitals weren't examined.", "Without the coupling, the valence edge isn't a threefold level that lies clear of the other bands, so it gets no split-off energy.", "The remaining notes are on the crystal's structure and ground state.", "The crystal's relaxation began in space group R3 with 10 atoms in the primitive cell, and ended within 0.03 Å of the higher symmetry of space group R-3."]}, "run_times": {"this_property": ["r²SCAN single point, 2 runs (10 atoms): 6 s (3×3×3 k-mesh) and 14 s (5×5×5 k-mesh) on 4 vCPUs (Intel Xeon).", "r²SCAN single point with band energies, 2 runs (10 atoms, 3×3×3 k-mesh): 10 s (bands at 14 k-points) and 19 s (bands at 47 k-points) on 4 vCPUs (Intel Xeon).", "r²SCAN+SOC single point with band energies (10 atoms, 3×3×3 k-mesh, with a search for the band edges over many further k-points): 9 s on 16 vCPUs (Intel Xeon).", "Together these used 5.7 vCPU-minutes."]}}